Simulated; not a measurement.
{"formula": "Zr10Si7", "space_group": "P-31m", "property": "relaxed structure and formation energy", "method": {"name": "r²SCAN", "program": "dft", "known_error": "On alloys and other crystals with few anions or none in our tests, it missed measured formation enthalpies by 0.05 eV per atom and volumes by 1.5% on average. Its competing phases and elements may have used one too. Put on one zero, their energies agreed within 0.13 meV per atom in nine of ten, but about one magnetic run in fifty ended in another state."}, "notes": ["A learned potential took the relaxation's first steps, and DFT finished it. No distortion of lower symmetry was looked for, except any that an order of spins or orbitals brings, so the crystal may be unstable against one.", "The hull is built from a list of measured and predicted phases of these elements, in the same method. Most of those were relaxed by a learned potential and then loosely by DFT, which in a few left the potential's cell as it was.", "In our tests the cohesive energies of 22 transition metals missed by 0.4 eV per atom on average, and a compound carries its elements' errors in proportion.", "The states at the Fermi level are averaged over about 0.1 eV.", "A label such as Zr1 counts that element's sites, in the structure's order.", "The formation energy is relative to ω-Zr (lower in r²SCAN than its usual form) and diamond Si.", "Our list of phases has no other structure of this formula, so none was compared."], "values": {"formation_energy_eV_per_atom": -0.857, "energy_above_hull_meV_per_atom": 77, "cohesive_energy_eV_per_atom": 6.13, "band_gap_eV": 0.0, "states_at_fermi_level_per_eV_per_atom": 0.43, "unenhanced_sommerfeld_coefficient_mJ_per_K2_per_mol_of_atoms": 1.01, "density_g_per_cm3": 5.72, "volume_Å3_per_atom": 18.94, "magnetic_order": "none", "dimensions_of_bonding": 3, "is_polar": false, "nearest_neighbours_Å": {"Zr–Si": 2.59, "Zr–Zr": 2.83}, "neighbours": {"Zr1": "8 Zr (2 at 2.83 and 6 at 3.36 Å) and 6 Si at 2.87 Å", "Zr2": "8 Zr (2 at 2.83 and 6 at 3.32 Å) and 6 Si at 2.89 Å", "Zr3": "6 Si at 2.59 to 3.03 Å and 10 Zr at 3.32 to 3.70 Å", "Si1": "6 Zr at 2.59 Å [octahedron]", "Si2": "9 Zr at 2.79 to 3.03 Å"}, "shortest_distances_of_other_pairs_Å": {"Si–Si": 3.32}, "lowest_mixture_of_other_formulas": [{"formula": "Zr3Si2", "space_group": "P4/mbm", "share_of_atoms": 0.882, "formation_energy_eV_per_atom": -0.928, "structure_is_from": "the Materials Project"}, {"formula": "ZrSi", "space_group": "Cmcm", "share_of_atoms": 0.118, "formation_energy_eV_per_atom": -0.98, "structure_is_from": "the Materials Project"}], "energy_above_that_mixture_meV_per_atom": 77}, "structure": {"cell": {"a": 8.102, "c": 5.665}, "sites": [["Zr", "2c", "1/3", "2/3", 0], ["Zr", "2d", "1/3", "2/3", 0.5], ["Zr", "6k", 0.2639, 0, 0.2581], ["Si", "1a", 0, 0, 0], ["Si", "6k", 0.3893, 0, 0.7533]], "relaxed_in": "r²SCAN", "before_relaxation": {"source": "a guess, made by putting other elements into another crystal's structure, and relaxing or resizing it with learned potentials", "space_group": "P-31m", "cell": {"a": 8.11, "c": 5.663}, "sites": [["Zr", "2c", "1/3", "2/3", 0], ["Zr", "2d", "1/3", "2/3", 0.5], ["Zr", "6k", 0.2622, 0, 0.261], ["Si", "1a", 0, 0, 0], ["Si", "6k", 0.3898, 0, 0.7507]]}}, "notes_on_the_results": {"notes": ["The relaxed crystal is itself among the listed phases, one built by analogy with a form of Zr₁₀Sn₇.", "No lower state came from starting with parallel or opposed spins. The first, coarse run had moments, which died in the relaxation."]}, "run_times": {"relaxation_and_ground_state": ["The learned potential PET-MAD, first guess at the structure, which DFT may not use (17 atoms): 14 s on 4 vCPUs (AMD EPYC).", "r²SCAN single point, 8 runs (17 atoms): from 11 s (96 k-points, light settings) to 26 s (96 k-points, spin-polarised, light settings) on 4 vCPUs (AMD EPYC), summing to 2.6 min.", "r²SCAN single point, 3 runs: from 10 s (17 atoms, 324 k-points) to 33 s (34 atoms, 48 k-points, spin-polarised, light settings) on 16 vCPUs (AMD EPYC), summing to 73 s.", "r²SCAN relaxation, 3 runs (17 atoms): from 17 s to 30 s (both of those: 175 k-points, spin-polarised, 5 steps) on 16 vCPUs (AMD EPYC), summing to 72 s.", "r²SCAN single point with band energies (17 atoms, 175 k-points, bands at 95 k-points): 15 s on 16 vCPUs (AMD EPYC).", "Together these used 54 vCPU-minutes."]}}